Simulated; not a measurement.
{"formula": "CsLi2Cd2F7", "space_group": "Imm2", "property": "spin–orbit splittings at the band edges", "method": {"name": "r²SCAN with spin–orbit coupling", "program": "dft", "known_error": "In our tests on 11 semiconductors with no atom heavier than tellurium, r²SCAN's split-off energies were typically 5% under the measured ones (in Carrier and Wei, arXiv:cond-mat/0403409), while its gaps are usually too narrow, and its spin splittings have had only one test against measurement (Sakano et al., arXiv:1205.3005)."}, "notes": ["The bands, and so the gap, were made self-consistent with spin–orbit coupling, with no atom moved.", "Coordinates of k are in the reciprocal axes of the conventional cell.", "The remaining notes are on the crystal's structure and ground state.", "The gap of a halide in r²SCAN is typically 25 to 35% too narrow, by our tests."], "structure": {"cell": {"a": 4.395, "b": 17.784, "c": 4.414}, "sites": [["Cs", "2a", 0, 0, 0], ["Li", "4d", 0, 0.2502, 0.4796], ["Cd", "4d", 0, 0.3754, 0.9994], ["F", "2b", 0, 0.5, 0.0005], ["F", "4d", 0, 0.1338, 0.5011], ["F", "4d", 0, 0.2524, 0.0203], ["F", "4d", 0, 0.3667, 0.5007]], "relaxed_in": "r²SCAN", "starting_structure": "a calculated one from the Alexandria database"}, "values": {"r²SCAN_gap_without_the_coupling_eV": 4.33, "r²SCAN_gap_with_the_coupling_eV": 4.32, "valence_top_at": "zone-boundary point k = (0.5, 0.5, 0.5)", "conduction_bottom_at": "Γ", "valence_spin_splitting_meV": 0, "conduction_spin_splitting_meV": 0, "conduction_spin_splitting_coefficient_α_eV_Å": "under 0.05"}, "ground_state": {"method": "r²SCAN", "program": "dft", "energy_above_hull_meV_per_atom": 80, "magnetic_order": "none"}, "notes_on_the_results": {"notes": ["Without the coupling, the valence edge at the zone-boundary point k = (0.5, 0, 0.5) has three levels within 195 meV. With it, the second pair of levels there lies under 1 meV lower than the first, and the third 197 meV lower. The closest fit to one threefold level has a split-off energy of under 1 meV. That doesn't count as a value, since unrelated levels can fit so small an energy by chance.", "Without the coupling, the conduction edge isn't a threefold level that lies clear of the other bands, so it gets no split-off energy.", "Spins at the valence edge: the band's two branches lie within 1 meV of each other. The edge is a valley away from the k-points at which time reversal makes them meet, so it has no linear coefficient.", "Spins at the conduction edge: the band's two branches lie within 1 meV of each other. Near Γ they have no splitting that is linear in k, or one with a coefficient under 0.05 eV Å."]}, "run_times": {"this_property": ["r²SCAN+SOC single point with band energies (12 atoms, 48 k-points, with a search for the band edges over many further k-points): 38 s on 16 vCPUs (Intel Xeon)."]}}